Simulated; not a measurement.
{"formula": "Pm3TmS6", "space_group": "R-3", "property": "band gap", "method": {"name": "HSE06, without phonons or spin–orbit coupling", "program": "our DFT code", "known_error": "In our tests on six semiconductors with 4f electrons in the core, HSE06's gap was narrower than the measured one, mostly an edge of absorption, by 0.35 eV on average and by up to 0.6."}, "notes": ["HSE06's band edges were sought on its k-mesh, at points where the ground state's bands lie at or near their edges, and where its own levels pointed to a narrower gap. So a place that symmetry doesn't fix is usually taken from those bands, and is only rough.", "Real 4f levels can lie within the gap, and absorb light below it.", "Coordinates of k are in the reciprocal axes of the conventional cell.", "The remaining notes are on the crystal's structure and ground state.", "Pm and Tm are calculated as trivalent, with their 4f electrons held in the core, so those moments and levels are left out. Their PAW files are pslibrary's, regenerated with an added f projector that was set by agreement with VASP.", "Tm's empty 4f level may really lie below the conduction band, and narrow the gap."], "values": {"band_gap_eV": 3.55, "gap_type": "indirect", "valence_top_at": "Γ", "conduction_bottom_at": "near k = (0.46, −0.3, 0.06)", "least_direct_gap_eV": 3.61, "least_direct_gap_at": "Γ"}, "structure": {"cell": {"a": 11.634, "c": 13.691}, "sites": [["Pm", "18f", 0.0492, 0.2705, 0.2015], ["Tm", "3a", 0, 0, 0], ["Tm", "3b", 0, 0, 0.5], ["S", "18f", 0.0212, 0.2074, 0.3988], ["S", "18f", 0.0313, 0.1916, 0.8801]], "relaxed_in": "r²SCAN+rVV10", "starting_structure": "a calculated one from the Alexandria database"}, "ground_state": {"method": "r²SCAN+rVV10", "program": "our DFT code", "energy_above_hull_meV_per_atom": 55, "band_gap_eV": 2.96, "magnetic_order_without_4f_moments": "none"}, "notes_on_the_results": {"notes": ["At their nearest, the two edges' k-points lie 0.26 Å⁻¹ apart."]}, "run_times": {"this_property": ["Our DFT code, HSE06 single point with band energies (20 atoms, 3×3×3 k-mesh, bands at 4 k-points): 4.4 min on 16 vCPUs (Intel Xeon)."]}}